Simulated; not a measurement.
{"formula": "SrPd", "space_group": "Pnma", "property": "relaxed structure and formation energy", "method": {"name": "r²SCAN", "program": "dft", "known_error": "On alloys and other crystals with few anions or none in our tests, it missed measured formation enthalpies by 0.05 eV per atom and volumes by 1.5% on average. Its competing phases and elements may have used any of our builds. Put on one zero, their energies agreed within 0.13 meV per atom in nine of ten, but about one magnetic run in fifty ended in another state."}, "notes": ["A learned potential took the relaxation's first steps, and DFT finished it. No distortion of lower symmetry was looked for, except any that an order of spins or orbitals brings, so the crystal may be unstable against one.", "The hull is built from a list of measured and predicted phases of these elements, in the same method. Most of those were relaxed by a learned potential and then loosely by DFT, which in a few left the potential's cell as it was.", "In our tests the cohesive energies of 22 transition metals missed by 0.4 eV per atom on average, and a compound carries its elements' errors in proportion.", "The states at the Fermi level are averaged over about 0.1 eV."], "values": {"formation_energy_eV_per_atom": -0.597, "energy_above_hull_meV_per_atom": 8, "cohesive_energy_eV_per_atom": 3.54, "band_gap_eV": 0.0, "states_at_fermi_level_per_eV_per_atom": 0.17, "unenhanced_sommerfeld_coefficient_mJ_per_K2_per_mol_of_atoms": 0.39, "density_g_per_cm3": 5.93, "volume_Å3_per_atom": 27.17, "magnetic_order": "none", "dimensions_of_bonding": 3, "is_polar": false, "nearest_neighbours_Å": {"Pd–Pd": 2.76, "Sr–Pd": 3.19}, "neighbours": {"Sr": "7 Pd at 3.19 to 3.28 Å and 6 Sr (4 at 3.92 and 2 at 4.01 Å)", "Pd": "2 Pd at 2.76 Å (109° apart) and 7 Sr at 3.19 to 3.28 Å"}, "lowest_mixture_of_other_formulas": [{"formula": "Sr5Pd4", "space_group": "Pnma", "share_of_atoms": 0.643, "formation_energy_eV_per_atom": -0.564, "structure_is_by_analogy": true}, {"formula": "Sr2Pd3", "space_group": "Cmce", "share_of_atoms": 0.357, "formation_energy_eV_per_atom": -0.644, "structure_is_from": "OQMD"}], "energy_above_that_mixture_meV_per_atom": -5}, "structure": {"cell": {"a": 7.993, "b": 4.505, "c": 6.037}, "sites": [["Sr", "4c", 0.1824, 0.25, 0.1308], ["Pd", "4c", 0.0347, 0.25, 0.6244]], "relaxed_in": "r²SCAN", "before_relaxation": {"source": "a calculated one from the Alexandria database", "space_group": "Pnma", "cell": {"a": 8.026, "b": 4.537, "c": 6.086}, "sites": [["Sr", "4c", 0.1821, 0.25, 0.1311], ["Pd", "4c", 0.0351, 0.25, 0.6269]]}}, "notes_on_the_results": {"notes": ["The formation energy is relative to fcc Sr (ferromagnetic in r²SCAN, unlike the real metal; the moments lower that metal by about 8 meV per Sr atom) and fcc Pd (ferromagnetic in r²SCAN, unlike the real metal; the moments lower that metal by about 10 meV per Pd atom).", "The crystal lies 8 meV per atom above another structure of this formula, one from the Materials Project in space group Cmcm. That structure has a formation energy of −0.606 eV per atom and 27.2 Å³ per atom, and is listed with 4 atoms in its primitive cell. On its own mesh of k-points, that structure's gap is zero in r²SCAN. The Materials Project or the COD lists a sample in that space group.", "The relaxed crystal is itself among the listed phases, one built by analogy with a form of YbPd.", "No lower state came from starting with parallel spins.", "It has no gap, as the valence and conduction bands overlap, by at least 0.24 eV."]}, "run_times": {"relaxation_and_ground_state": ["The learned potential PET-MAD, first guess at the structure, which DFT may not use (8 atoms): 12 s on 4 vCPUs (AMD EPYC).", "r²SCAN single point, 5 runs (8 atoms): from 8 s (160 k-points, light settings) to 18 s (384 k-points) on 4 vCPUs (AMD EPYC), summing to 67 s.", "r²SCAN relaxation, 2 runs (8 atoms): 11 s (180 k-points, 5 steps) and 13 s (384 k-points, 4 steps) on 16 vCPUs (AMD EPYC).", "r²SCAN single point with band energies, 2 runs (8 atoms, 210 k-points): 9 s (bands at 180 k-points) and 16 s (bands at 577 k-points) on 16 vCPUs (AMD EPYC).", "r²SCAN single point with band energies, 2 runs (8 atoms, 210 k-points): 12 s (bands at 15 k-points) and 13 s (bands at 22 k-points) on 4 vCPUs (AMD EPYC).", "Together these used 20 vCPU-minutes."]}}